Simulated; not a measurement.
{"material": "amorphous Hf₀.₆Zr₀.₄O₂ on InGaAs₂", "family": "amorphous oxides melted in DFT on cubic channels", "design": {"channel": "InGaAs2", "host": "Hf", "guest": "Zr", "share": 0.4, "nitrogen": 0}, "what": "one periodic stack of amorphous Hf₀.₆Zr₀.₄O₂ and InGaAs₂(001), with two interfaces", "formula": "Ga24Hf27In24Zr18As40O102", "method": "A stack is periodic, with two abrupt interfaces on InGaAs₂(001), and has no native oxide, interlayer, hydrogen or fixed charge. Both of the channel's faces end in Ga and In. The insulator has just enough extra anions to take the electrons of the faces' cut bonds. The channel is an unstrained, ordered cell of eight atoms, and not a random alloy. The insulator was first melted and quenched between the faces by the learned potential PET-MAD. It was melted again by Langevin dynamics in r²SCAN (420 eV, Γ point, steps of 3 fs, every mass set to 25 u), for 3.6 ps at 4500 K, and cooled over 8.1 ps. The channel was held as the potential had left it, and its outer three planes were freed below 1100 K. Then r²SCAN relaxed it for up to about eight steps at one k-point, with the channel's inner planes held, and lined up the two sides by the potentials at their atoms. The insulator's edges are medians over 6 cells of the glass alone, which PET-MAD quenched and r²SCAN relaxed. They are from PBE0 with 1/ε∞ of exact exchange, in one snapshot of PET-MAD's zero-point and 300 K vibrations. The channel's edges are HSE06's at r²SCAN's lattice, with the valence edge raised as spin–orbit coupling raises r²SCAN's. The code is our DFT code, but for the channel's lattice and spin–orbit shift and the glass's ε∞, which are VASP's.", "check_against_measurements": {"summary": "This method failed its check, on eight pairs whose measured values were already known, all by internal photoemission in one group. The insulator's conduction edge over the channel's valence edge was 0.46 eV off about its mean miss (root mean square), where 0.35 was asked. The same stacks gave about 0.6 without the DFT melt, and one value for every pair would give 0.22. The edge lay 0.4 eV too low on silicon, on average, with ZrO₂'s 0.9 eV too low, and 0.4 eV too high on Ge and GaAs. Barriers for holes weren't scored. The channel's gap, which the barrier for electrons subtracts, is unchecked, as are the density, the permittivity and the bonds.", "properties": {}}, "caveats": ["The channel's faces keep much of the shape that the potential gave them. In trials, about three quarters of silicon's bonds to the insulator outlasted the DFT melt, and a third of Ge's and GaAs's. A silica-rich glass may melt only in part, as half or more of a silica layer's bonds outlasted it too.", "A stack has a gap if r²SCAN gives it over 0.3 eV at its one k-point. The others are averaged in, and the mean is unsound if they are the majority.", "By our own rule, a cell is partly crystallised if its cations' strongest Bragg peak is over half a perfect crystal's. Glassy ones have 0.15 to 0.4 of it, and some lie between.", "The hybrid's gaps of these glasses can miss those of real films by about 2 eV either way. Silica's is 9.9 eV against a measured 8.9 (Afanas'ev and Stesmans, 2000)."], "against_photoemission": "This very pair wasn't compared. In the check's HfO₂ on InGaAs₂, without the DFT melt, the insulator's conduction edge over the channel's valence edge is within 0.1 eV of one group's measured value, and the barrier for holes is 0.55 eV above what follows from that group's gap of the insulator. This design may miss by another amount.", "this_stack": {"electron_barrier_ev": 2.417, "hole_barrier_ev": 2.859, "r2scan_gap_at_one_k_point_ev": 1.439}, "mean_of_all_stacks": {"electron_barrier_ev": 2.59, "hole_barrier_ev": 2.687, "percent_with_a_gap": 100.0}, "partly_crystallised": false, "strongest_bragg_peak_of_the_cations": 0.279, "mean_atom_of_the_channel_faces": {"bonds_to_insulator_anions": 2.25, "bonds_to_insulator_cations": 0.062, "bonds_along_the_face": 0.0, "share_with_under_four_bonds": 0.0}, "largest_force_left_ev_angstrom": 0.04, "without_the_dft_melt": {"electron_barrier_ev": 2.546, "hole_barrier_ev": 2.731}, "share_of_face_bonds_that_outlasted_the_dft_melt": 0.32, "share_of_insulator_bonds_that_outlasted_it": 0.14, "oxygen_oxygen_bonds": 0, "structure_from_learned_potential": {"lattice_angstrom": [[11.782, 0.0, 0.0], [0.0, 11.782, 0.0], [0.0, 0.0, 30.94]], "sites_fractional": [["Ga", 0.9692, 0.9862, 0.4723], ["In", 0.2831, 0.291, 0.4782], ["Ga", 0.0183, 0.5023, 0.4803], ["In", 0.2936, 0.8374, 0.4734], ["Ga", 0.5315, 0.0151, 0.4775], ["In", 0.7232, 0.241, 0.4826], ["Ga", 0.4883, 0.534, 0.4609], ["In", 0.7496, 0.7555, 0.4824], ["As", 0.1219, 0.3782, 0.4296], ["As", 0.3939, 0.1333, 0.4338], ["As", 0.1114, 0.8855, 0.4278], ["As", 0.3694, 0.6608, 0.4199], ["As", 0.6133, 0.3828, 0.4305], ["As", 0.8767, 0.1393, 0.4319], ["As", 0.6345, 0.884, 0.427], ["As", 0.8926, 0.6292, 0.4355], ["Ga", 0.0023, 0.2542, 0.382], ["In", 0.255, 0.0096, 0.3814], ["Ga", 0.0017, 0.7489, 0.3822], ["In", 0.2517, 0.5066, 0.3799], ["Ga", 0.5036, 0.2534, 0.3815], ["In", 0.7592, 0.0092, 0.3792], ["Ga", 0.5099, 0.7613, 0.3793], ["In", 0.7575, 0.5055, 0.3837], ["As", 0.1151, 0.125, 0.3332], ["As", 0.385, 0.375, 0.3332], ["As", 0.1151, 0.625, 0.3332], ["As", 0.385, 0.875, 0.3332], ["As", 0.6151, 0.125, 0.3332], ["As", 0.885, 0.375, 0.3332], ["As", 0.6151, 0.625, 0.3332], ["As", 0.885, 0.875, 0.3332], ["Ga", 0.0, 0.0, 0.2856], ["In", 0.25, 0.25, 0.2856], ["Ga", 0.0, 0.5, 0.2856], ["In", 0.25, 0.75, 0.2856], ["Ga", 0.5, 0.0, 0.2856], ["In", 0.75, 0.25, 0.2856], ["Ga", 0.5, 0.5, 0.2856], ["In", 0.75, 0.75, 0.2856], ["As", 0.1151, 0.375, 0.238], ["As", 0.385, 0.125, 0.238], ["As", 0.1151, 0.875, 0.238], ["As", 0.385, 0.625, 0.238], ["As", 0.6151, 0.375, 0.238], ["As", 0.885, 0.125, 0.238], ["As", 0.6151, 0.875, 0.238], ["As", 0.885, 0.625, 0.238], ["Ga", 0.0, 0.25, 0.1904], ["In", 0.25, 0.0, 0.1904], ["Ga", 0.0, 0.75, 0.1904], ["In", 0.25, 0.5, 0.1904], ["Ga", 0.5, 0.25, 0.1904], ["In", 0.75, 0.0, 0.1904], ["Ga", 0.5, 0.75, 0.1904], ["In", 0.75, 0.5, 0.1904], ["As", 0.1151, 0.125, 0.1428], ["As", 0.385, 0.375, 0.1428], ["As", 0.1151, 0.625, 0.1428], ["As", 0.385, 0.875, 0.1428], ["As", 0.6151, 0.125, 0.1428], ["As", 0.885, 0.375, 0.1428], ["As", 0.6151, 0.625, 0.1428], ["As", 0.885, 0.875, 0.1428], ["Ga", 0.9935, 0.0022, 0.0954], ["In", 0.2559, 0.2442, 0.0934], ["Ga", 0.0002, 0.493, 0.0934], ["In", 0.2595, 0.7405, 0.0943], ["Ga", 0.509, 0.9882, 0.0955], ["In", 0.7614, 0.2428, 0.0897], ["Ga", 0.5044, 0.4945, 0.0937], ["In", 0.7568, 0.7451, 0.0935], ["As", 0.1231, 0.3677, 0.0438], ["As", 0.3825, 0.0962, 0.0483], ["As", 0.1164, 0.8755, 0.0546], ["As", 0.3833, 0.6053, 0.0428], ["As", 0.6166, 0.3703, 0.0434], ["As", 0.8894, 0.1064, 0.0367], ["As", 0.6234, 0.8698, 0.0437], ["As", 0.869, 0.5998, 0.045], ["Ga", 0.0473, 0.2124, 0.9973], ["In", 0.2354, 0.9843, 0.9965], ["Ga", 0.0171, 0.7224, 0.0185], ["In", 0.2421, 0.4893, 0.9867], ["Ga", 0.505, 0.2165, 0.0063], ["In", 0.7112, 0.0087, 0.981], ["Ga", 0.5109, 0.7243, 0.0008], ["In", 0.7077, 0.5038, 0.9798], ["Zr", 0.7074, 0.9632, 0.6474], ["O", 0.5593, 0.6984, 0.8603], ["O", 0.0421, 0.0841, 0.6802], ["Hf", 0.4482, 0.0041, 0.6241], ["O", 0.1244, 0.5549, 0.5233], ["O", 0.1413, 0.6431, 0.9939], ["O", 0.3392, 0.0592, 0.679], ["O", 0.2081, 0.3743, 0.6542], ["O", 0.4344, 0.8367, 0.5895], ["O", 0.2419, 0.9454, 0.5269], ["Hf", 0.0284, 0.7623, 0.8233], ["O", 0.8488, 0.1691, 0.7116], ["Hf", 0.5074, 0.7451, 0.5389], ["Zr", 0.5434, 0.7929, 0.7955], ["Zr", 0.5221, 0.395, 0.7302], ["O", 0.2476, 0.5846, 0.9223], ["Hf", 0.7996, 0.6118, 0.8167], ["O", 0.4108, 0.9151, 0.7703], ["O", 0.7472, 0.2486, 0.7752], ["O", 0.762, 0.7512, 0.95], ["Zr", 0.5487, 0.6885, 0.6793], ["O", 0.1501, 0.1634, 0.796], ["O", 0.9047, 0.7422, 0.7748], ["O", 0.5696, 0.6489, 0.4873], ["O", 0.4596, 0.588, 0.562], ["O", 0.2301, 0.6419, 0.5943], ["O", 0.9048, 0.4896, 0.7008], ["O", 0.0578, 0.7199, 0.8855], ["O", 0.4631, 0.8841, 0.4989], ["O", 0.0693, 0.625, 0.6493], ["O", 0.2806, 0.2975, 0.8572], ["O", 0.6135, 0.1539, 0.9667], ["O", 0.0063, 0.2992, 0.6888], ["O", 0.8329, 0.8766, 0.6123], ["Hf", 0.0681, 0.4632, 0.6774], ["Hf", 0.2549, 0.8458, 0.7645], ["O", 0.3035, 0.7183, 0.7248], ["O", 0.5051, 0.418, 0.8888], ["O", 0.9987, 0.7783, 0.9612], ["O", 0.6905, 0.3849, 0.705], ["O", 0.5682, 0.418, 0.7956], ["O", 0.4339, 0.3871, 0.6665], ["O", 0.4325, 0.6661, 0.7899], ["O", 0.0495, 0.4282, 0.8821], ["O", 0.3597, 0.413, 0.7593], ["O", 0.1831, 0.5399, 0.7149], ["Hf", 0.7851, 0.0719, 0.766], ["O", 0.3236, 0.7238, 0.5245], ["O", 0.5885, 0.6243, 0.9607], ["O", 0.87, 0.3268, 0.8543], ["Zr", 0.9194, 0.1828, 0.6477], ["Hf", 0.2623, 0.8216, 0.5789], ["O", 0.4635, 0.2238, 0.7157], ["Hf", 0.2215, 0.4543, 0.8789], ["O", 0.4354, 0.1423, 0.8898], ["O", 0.3123, 0.4177, 0.5794], ["O", 0.8697, 0.5355, 0.9378], ["Zr", 0.9561, 0.8882, 0.5644], ["Hf", 0.8473, 0.3368, 0.7315], ["O", 0.1784, 0.1432, 0.9715], ["Hf", 0.2811, 0.2757, 0.7913], ["O", 0.7608, 0.6731, 0.6821], ["Hf", 0.2428, 0.6617, 0.6678], ["Hf", 0.1667, 0.3232, 0.5936], ["O", 0.1593, 0.1044, 0.8827], ["O", 0.6207, 0.5726, 0.6302], ["O", 0.3633, 0.455, 0.4899], ["Zr", 0.7769, 0.9321, 0.8539], ["O", 0.0952, 0.7889, 0.5611], ["Hf", 0.7621, 0.4997, 0.6638], ["Zr", 0.2747, 0.2019, 0.9161], ["O", 0.5476, 0.5547, 0.7162], ["O", 0.5511, 0.0033, 0.6787], ["O", 0.282, 0.9882, 0.6023], ["O", 0.9896, 0.3087, 0.7688], ["O", 0.2085, 0.1757, 0.6221], ["Hf", 0.328, 0.2461, 0.6716], ["O", 0.5685, 0.9266, 0.843], ["Zr", 0.7579, 0.7118, 0.6046], ["Hf", 0.5583, 0.2736, 0.9171], ["O", 0.3997, 0.1479, 0.7948], ["O", 0.6322, 0.806, 0.6366], ["O", 0.7155, 0.3581, 0.9309], ["Zr", 0.8909, 0.3724, 0.9167], ["O", 0.1716, 0.6987, 0.7929], ["O", 0.5996, 0.0096, 0.5935], ["O", 0.0621, 0.9893, 0.6049], ["Hf", 0.1661, 0.0708, 0.5599], ["O", 0.9631, 0.0629, 0.7759], ["O", 0.0242, 0.0308, 0.5257], ["Zr", 0.6252, 0.1822, 0.5816], ["O", 0.2165, 0.8226, 0.646], ["Hf", 0.0582, 0.1711, 0.7382], ["O", 0.1503, 0.9019, 0.8144], ["Hf", 0.1794, 0.9931, 0.6605], ["O", 0.2301, 0.3622, 0.9342], ["Zr", 0.0475, 0.6234, 0.5834], ["O", 0.9522, 0.9152, 0.8501], ["O", 0.832, 0.5409, 0.6043], ["O", 0.2402, 0.8732, 0.946], ["O", 0.5855, 0.8011, 0.7284], ["Zr", 0.0719, 0.0422, 0.8343], ["O", 0.7, 0.5115, 0.852], ["O", 0.9716, 0.5895, 0.8258], ["Hf", 0.4689, 0.0605, 0.7338], ["O", 0.7038, 0.941, 0.915], ["Hf", 0.8937, 0.6966, 0.9212], ["O", 0.9231, 0.4361, 0.5189], ["O", 0.789, 0.0831, 0.8325], ["O", 0.6018, 0.1258, 0.5134], ["O", 0.178, 0.9377, 0.7226], ["Hf", 0.5132, 0.5345, 0.8437], ["O", 0.6203, 0.2222, 0.8565], ["O", 0.7671, 0.1193, 0.6233], ["O", 0.4238, 0.2718, 0.9583], ["O", 0.7439, 0.9013, 0.7887], ["O", 0.6791, 0.7533, 0.5485], ["O", 0.49, 0.8207, 0.9536], ["O", 0.226, 0.2317, 0.7252], ["Hf", 0.2828, 0.5696, 0.775], ["O", 0.8285, 0.3392, 0.6393], ["O", 0.905, 0.7144, 0.567], ["O", 0.1677, 0.4368, 0.8048], ["O", 0.6026, 0.0735, 0.7711], ["O", 0.3392, 0.5313, 0.8391], ["Zr", 0.4803, 0.4684, 0.6117], ["O", 0.9648, 0.2637, 0.9513], ["O", 0.9968, 0.2418, 0.5907], ["O", 0.8145, 0.739, 0.8635], ["Hf", 0.2969, 0.5526, 0.5398], ["O", 0.6817, 0.6832, 0.7817], ["O", 0.8282, 0.4544, 0.7855], ["Hf", 0.1629, 0.7313, 0.938], ["Zr", 0.9965, 0.4221, 0.8189], ["O", 0.578, 0.3491, 0.589], ["Zr", 0.614, 0.7739, 0.9178], ["O", 0.0457, 0.4485, 0.6027], ["O", 0.7826, 0.9458, 0.7074], ["Hf", 0.7121, 0.3465, 0.8258], ["O", 0.4035, 0.6284, 0.6508], ["O", 0.4588, 0.1683, 0.6123], ["O", 0.7633, 0.266, 0.5477], ["Zr", 0.7715, 0.7889, 0.7369], ["Hf", 0.5211, 0.0913, 0.8365], ["O", 0.2036, 0.23, 0.5356], ["Zr", 0.8799, 0.3757, 0.5759], ["O", 0.8744, 0.885, 0.5033]]}, "structure_after_r2scan_melt": {"lattice_angstrom": [[11.782, 0.0, 0.0], [0.0, 11.782, 0.0], [0.0, 0.0, 30.94]], "sites_fractional": [["Ga", 0.9585, 0.9975, 0.4789], ["In", 0.2745, 0.2758, 0.4768], ["Ga", 0.0343, 0.5158, 0.4754], ["In", 0.2311, 0.7457, 0.4636], ["Ga", 0.5453, 0.0198, 0.4779], ["In", 0.7199, 0.269, 0.4853], ["Ga", 0.4794, 0.4929, 0.4687], ["In", 0.7776, 0.7618, 0.4908], ["As", 0.1262, 0.3766, 0.4266], ["As", 0.4007, 0.1307, 0.4333], ["As", 0.0944, 0.8928, 0.4299], ["As", 0.3817, 0.6343, 0.424], ["As", 0.6093, 0.375, 0.4258], ["As", 0.8749, 0.1497, 0.4326], ["As", 0.6313, 0.8674, 0.4341], ["As", 0.8888, 0.6287, 0.4359], ["Ga", 0.0013, 0.2502, 0.3813], ["In", 0.2544, 0.0049, 0.3841], ["Ga", 0.9959, 0.7512, 0.3813], ["In", 0.2518, 0.5028, 0.3775], ["Ga", 0.4955, 0.2486, 0.3792], ["In", 0.7516, 0.0074, 0.3839], ["Ga", 0.5094, 0.7593, 0.3816], ["In", 0.7572, 0.5092, 0.3839], ["As", 0.1151, 0.125, 0.3332], ["As", 0.385, 0.375, 0.3332], ["As", 0.1151, 0.625, 0.3332], ["As", 0.385, 0.875, 0.3332], ["As", 0.6151, 0.125, 0.3332], ["As", 0.885, 0.375, 0.3332], ["As", 0.6151, 0.625, 0.3332], ["As", 0.885, 0.875, 0.3332], ["Ga", 0.0, 0.0, 0.2856], ["In", 0.25, 0.25, 0.2856], ["Ga", 0.0, 0.5, 0.2856], ["In", 0.25, 0.75, 0.2856], ["Ga", 0.5, 0.0, 0.2856], ["In", 0.75, 0.25, 0.2856], ["Ga", 0.5, 0.5, 0.2856], ["In", 0.75, 0.75, 0.2856], ["As", 0.1151, 0.375, 0.238], ["As", 0.385, 0.125, 0.238], ["As", 0.1151, 0.875, 0.238], ["As", 0.385, 0.625, 0.238], ["As", 0.6151, 0.375, 0.238], ["As", 0.885, 0.125, 0.238], ["As", 0.6151, 0.875, 0.238], ["As", 0.885, 0.625, 0.238], ["Ga", 0.0, 0.25, 0.1904], ["In", 0.25, 0.0, 0.1904], ["Ga", 0.0, 0.75, 0.1904], ["In", 0.25, 0.5, 0.1904], ["Ga", 0.5, 0.25, 0.1904], ["In", 0.75, 0.0, 0.1904], ["Ga", 0.5, 0.75, 0.1904], ["In", 0.75, 0.5, 0.1904], ["As", 0.1151, 0.125, 0.1428], ["As", 0.385, 0.375, 0.1428], ["As", 0.1151, 0.625, 0.1428], ["As", 0.385, 0.875, 0.1428], ["As", 0.6151, 0.125, 0.1428], ["As", 0.885, 0.375, 0.1428], ["As", 0.6151, 0.625, 0.1428], ["As", 0.885, 0.875, 0.1428], ["Ga", 0.0009, 0.9969, 0.0941], ["In", 0.2479, 0.2489, 0.0953], ["Ga", 0.9976, 0.4963, 0.0942], ["In", 0.2518, 0.7469, 0.0919], ["Ga", 0.5046, 0.9919, 0.0943], ["In", 0.7579, 0.2464, 0.0948], ["Ga", 0.4976, 0.5087, 0.0934], ["In", 0.7548, 0.7478, 0.0921], ["As", 0.1211, 0.37, 0.0406], ["As", 0.3817, 0.1153, 0.0512], ["As", 0.1131, 0.8753, 0.0454], ["As", 0.3944, 0.6279, 0.043], ["As", 0.6157, 0.3798, 0.0503], ["As", 0.8937, 0.1205, 0.0432], ["As", 0.6152, 0.8818, 0.0413], ["As", 0.867, 0.5959, 0.0475], ["Ga", 0.0403, 0.2176, 0.9948], ["In", 0.2658, 0.9901, 0.9985], ["Ga", 0.0214, 0.6976, 0.017], ["In", 0.2848, 0.4746, 0.9975], ["Ga", 0.489, 0.2575, 0.0104], ["In", 0.724, 0.0379, 0.9955], ["Ga", 0.4981, 0.7647, 0.9876], ["In", 0.6695, 0.4894, 0.9812], ["Zr", 0.0325, 0.0041, 0.7122], ["O", 0.2522, 0.7024, 0.8772], ["O", 0.7346, 0.4973, 0.6113], ["Hf", 0.5649, 0.1252, 0.7289], ["O", 0.1227, 0.6334, 0.4983], ["O", 0.1581, 0.6335, 0.9948], ["O", 0.4893, 0.5341, 0.5862], ["O", 0.1824, 0.3665, 0.5869], ["O", 0.6673, 0.4533, 0.7043], ["O", 0.21, 0.9974, 0.575], ["Hf", 0.9081, 0.8471, 0.92], ["O", 0.9682, 0.1481, 0.6849], ["Hf", 0.3825, 0.6638, 0.623], ["Zr", 0.1104, 0.6715, 0.7806], ["Zr", 0.265, 0.4798, 0.7015], ["O", 0.5938, 0.3902, 0.9215], ["Hf", 0.4389, 0.4398, 0.8975], ["O", 0.3594, 0.469, 0.6438], ["O", 0.2408, 0.156, 0.6589], ["O", 0.0621, 0.5648, 0.9043], ["Zr", 0.5441, 0.4639, 0.6599], ["O", 0.2086, 0.9079, 0.7233], ["O", 0.9358, 0.5853, 0.7624], ["O", 0.5832, 0.5859, 0.4962], ["O", 0.8338, 0.926, 0.507], ["O", 0.4577, 0.2117, 0.6855], ["O", 0.077, 0.1535, 0.6011], ["O", 0.5584, 0.2922, 0.7607], ["O", 0.4601, 0.9602, 0.5199], ["O", 0.9086, 0.3581, 0.7355], ["O", 0.3992, 0.2664, 0.8884], ["O", 0.958, 0.2341, 0.9443], ["O", 0.5279, 0.633, 0.6615], ["O", 0.7318, 0.1697, 0.7283], ["Hf", 0.9471, 0.4303, 0.7964], ["Hf", 0.8713, 0.7048, 0.723], ["O", 0.0376, 0.7533, 0.7221], ["O", 0.477, 0.6065, 0.8833], ["O", 0.9781, 0.7158, 0.957], ["O", 0.0947, 0.8415, 0.911], ["O", 0.6008, 0.9865, 0.7598], ["O", 0.3887, 0.0733, 0.7485], ["O", 0.4106, 0.3511, 0.9717], ["O", 0.3336, 0.4532, 0.8386], ["O", 0.4446, 0.4934, 0.7194], ["O", 0.5464, 0.4066, 0.8384], ["Hf", 0.9887, 0.2679, 0.8843], ["O", 0.3932, 0.2695, 0.5908], ["O", 0.5529, 0.8315, 0.9325], ["O", 0.8983, 0.7444, 0.8668], ["Zr", 0.034, 0.2702, 0.5512], ["Hf", 0.8587, 0.6165, 0.6161], ["O", 0.3529, 0.7364, 0.6871], ["Hf", 0.5474, 0.2019, 0.9179], ["O", 0.2877, 0.5112, 0.9254], ["O", 0.8639, 0.0191, 0.6087], ["O", 0.0925, 0.5292, 0.8183], ["Zr", 0.7977, 0.0682, 0.55], ["Hf", 0.7987, 0.0835, 0.6686], ["O", 0.171, 0.1392, 0.9698], ["Hf", 0.2034, 0.8688, 0.8591], ["O", 0.8041, 0.2667, 0.6575], ["Hf", 0.4888, 0.6735, 0.7261], ["Hf", 0.2539, 0.1547, 0.5942], ["O", 0.2654, 0.7686, 0.7993], ["O", 0.3755, 0.4165, 0.5065], ["O", 0.0096, 0.4096, 0.5179], ["Zr", 0.884, 0.5872, 0.909], ["O", 0.9824, 0.0728, 0.5313], ["Hf", 0.7595, 0.3206, 0.5963], ["Zr", 0.1503, 0.6877, 0.9333], ["O", 0.4663, 0.591, 0.7874], ["O", 0.8291, 0.7227, 0.6614], ["O", 0.9769, 0.9977, 0.7789], ["O", 0.1293, 0.3829, 0.678], ["O", 0.2659, 0.8047, 0.5254], ["Hf", 0.9627, 0.3198, 0.6752], ["O", 0.7924, 0.9827, 0.9353], ["Zr", 0.1817, 0.7808, 0.6768], ["Hf", 0.7037, 0.3961, 0.8628], ["O", 0.5706, 0.6286, 0.9627], ["O", 0.1155, 0.1387, 0.8707], ["O", 0.872, 0.9585, 0.7007], ["Zr", 0.0711, 0.1192, 0.8082], ["O", 0.3075, 0.3457, 0.7473], ["O", 0.8476, 0.2342, 0.5456], ["O", 0.0767, 0.9187, 0.6549], ["Hf", 0.0401, 0.9832, 0.5925], ["O", 0.2115, 0.9955, 0.8118], ["O", 0.1757, 0.6047, 0.6631], ["Zr", 0.3662, 0.9057, 0.5652], ["O", 0.2558, 0.5811, 0.5799], ["Hf", 0.91, 0.8691, 0.8194], ["O", 0.8173, 0.7989, 0.7724], ["Hf", 0.1442, 0.7166, 0.5578], ["O", 0.7719, 0.3988, 0.7998], ["Zr", 0.0962, 0.4911, 0.6208], ["O", 0.1401, 0.131, 0.7462], ["O", 0.4082, 0.0544, 0.6017], ["O", 0.3899, 0.876, 0.8543], ["O", 0.7449, 0.9398, 0.8295], ["Zr", 0.2556, 0.1671, 0.9128], ["O", 0.7224, 0.5602, 0.8779], ["O", 0.0402, 0.294, 0.8102], ["Hf", 0.3208, 0.9212, 0.7698], ["O", 0.2691, 0.9948, 0.9016], ["Hf", 0.1864, 0.4763, 0.8707], ["O", 0.5845, 0.7637, 0.8414], ["O", 0.8247, 0.4893, 0.9523], ["O", 0.663, 0.1024, 0.5044], ["O", 0.034, 0.8406, 0.5597], ["Hf", 0.6246, 0.6961, 0.9024], ["O", 0.6117, 0.1769, 0.9776], ["O", 0.239, 0.7806, 0.6133], ["O", 0.4105, 0.1034, 0.9428], ["O", 0.1532, 0.3308, 0.8965], ["O", 0.4586, 0.778, 0.5892], ["O", 0.366, 0.8642, 0.9674], ["O", 0.4616, 0.8115, 0.7693], ["Hf", 0.4427, 0.4198, 0.784], ["O", 0.6222, 0.0685, 0.669], ["O", 0.6838, 0.3875, 0.5379], ["O", 0.9288, 0.9643, 0.8721], ["O", 0.8949, 0.1631, 0.8471], ["O", 0.5792, 0.0498, 0.8922], ["Zr", 0.5226, 0.1682, 0.6245], ["O", 0.9006, 0.4202, 0.8657], ["O", 0.768, 0.6698, 0.5537], ["O", 0.7765, 0.7347, 0.9298], ["Hf", 0.3442, 0.4253, 0.5732], ["O", 0.7018, 0.2281, 0.8826], ["O", 0.9458, 0.5148, 0.6583], ["Hf", 0.4135, 0.7069, 0.8341], ["Zr", 0.2907, 0.1871, 0.7167], ["O", 0.1986, 0.2132, 0.5307], ["Zr", 0.7696, 0.0604, 0.875], ["O", 0.2278, 0.5924, 0.747], ["O", 0.6853, 0.1538, 0.5922], ["Hf", 0.6433, 0.8424, 0.7854], ["O", 0.0679, 0.8068, 0.8191], ["O", 0.6466, 0.7186, 0.7362], ["O", 0.9546, 0.3578, 0.6052], ["Zr", 0.7275, 0.3355, 0.7412], ["Hf", 0.4394, 0.9493, 0.912], ["O", 0.0155, 0.6156, 0.5872], ["Zr", 0.6418, 0.5464, 0.5523], ["O", 0.5951, 0.3306, 0.6233]]}, "structure_after_r2scan": {"lattice_angstrom": [[11.782, 0.0, 0.0], [0.0, 11.782, 0.0], [0.0, 0.0, 30.94]], "sites_fractional": [["Ga", 0.9538, 0.9855, 0.4792], ["In", 0.2726, 0.2671, 0.4758], ["Ga", 0.0311, 0.5008, 0.4774], ["In", 0.2267, 0.7365, 0.4652], ["Ga", 0.5411, 0.011, 0.4774], ["In", 0.7201, 0.2567, 0.4852], ["Ga", 0.4727, 0.4928, 0.4694], ["In", 0.7681, 0.745, 0.4931], ["As", 0.1255, 0.3711, 0.4261], ["As", 0.3999, 0.1253, 0.4322], ["As", 0.0947, 0.8846, 0.4305], ["As", 0.3791, 0.6304, 0.4231], ["As", 0.6034, 0.3709, 0.4277], ["As", 0.8732, 0.141, 0.4325], ["As", 0.6302, 0.8595, 0.4338], ["As", 0.8879, 0.6204, 0.4364], ["Ga", 0.9989, 0.2479, 0.3816], ["In", 0.2513, 0.0044, 0.3842], ["Ga", 0.993, 0.7472, 0.3824], ["In", 0.2491, 0.4986, 0.3777], ["Ga", 0.4975, 0.2461, 0.3793], ["In", 0.7508, 0.9998, 0.3837], ["Ga", 0.5072, 0.7562, 0.3812], ["In", 0.7501, 0.5015, 0.3842], ["As", 0.1151, 0.125, 0.3332], ["As", 0.385, 0.375, 0.3332], ["As", 0.1151, 0.625, 0.3332], ["As", 0.385, 0.875, 0.3332], ["As", 0.6151, 0.125, 0.3332], ["As", 0.885, 0.375, 0.3332], ["As", 0.6151, 0.625, 0.3332], ["As", 0.885, 0.875, 0.3332], ["Ga", 0.0, 0.0, 0.2856], ["In", 0.25, 0.25, 0.2856], ["Ga", 0.0, 0.5, 0.2856], ["In", 0.25, 0.75, 0.2856], ["Ga", 0.5, 0.0, 0.2856], ["In", 0.75, 0.25, 0.2856], ["Ga", 0.5, 0.5, 0.2856], ["In", 0.75, 0.75, 0.2856], ["As", 0.1151, 0.375, 0.238], ["As", 0.385, 0.125, 0.238], ["As", 0.1151, 0.875, 0.238], ["As", 0.385, 0.625, 0.238], ["As", 0.6151, 0.375, 0.238], ["As", 0.885, 0.125, 0.238], ["As", 0.6151, 0.875, 0.238], ["As", 0.885, 0.625, 0.238], ["Ga", 0.0, 0.25, 0.1904], ["In", 0.25, 0.0, 0.1904], ["Ga", 0.0, 0.75, 0.1904], ["In", 0.25, 0.5, 0.1904], ["Ga", 0.5, 0.25, 0.1904], ["In", 0.75, 0.0, 0.1904], ["Ga", 0.5, 0.75, 0.1904], ["In", 0.75, 0.5, 0.1904], ["As", 0.1151, 0.125, 0.1428], ["As", 0.385, 0.375, 0.1428], ["As", 0.1151, 0.625, 0.1428], ["As", 0.385, 0.875, 0.1428], ["As", 0.6151, 0.125, 0.1428], ["As", 0.885, 0.375, 0.1428], ["As", 0.6151, 0.625, 0.1428], ["As", 0.885, 0.875, 0.1428], ["Ga", 0.9983, 0.9983, 0.0943], ["In", 0.2442, 0.2533, 0.0945], ["Ga", 0.9976, 0.4976, 0.094], ["In", 0.252, 0.7475, 0.0922], ["Ga", 0.5033, 0.9949, 0.0952], ["In", 0.7599, 0.2464, 0.0933], ["Ga", 0.4969, 0.5089, 0.0954], ["In", 0.7546, 0.7467, 0.0919], ["As", 0.1168, 0.3702, 0.0403], ["As", 0.3793, 0.1171, 0.0518], ["As", 0.1102, 0.8752, 0.0453], ["As", 0.392, 0.6274, 0.0432], ["As", 0.6139, 0.3803, 0.0519], ["As", 0.8911, 0.1204, 0.042], ["As", 0.6117, 0.8767, 0.0419], ["As", 0.8648, 0.5937, 0.0466], ["Ga", 0.0339, 0.2172, 0.9925], ["In", 0.2599, 0.9939, 0.9984], ["Ga", 0.0194, 0.698, 0.0163], ["In", 0.2792, 0.4761, 0.9964], ["Ga", 0.4859, 0.2581, 0.0119], ["In", 0.7168, 0.0364, 0.997], ["Ga", 0.491, 0.7639, 0.9875], ["In", 0.6587, 0.4813, 0.9803], ["Zr", 0.0151, 0.9907, 0.7116], ["O", 0.2418, 0.6887, 0.8747], ["O", 0.7347, 0.4822, 0.6103], ["Hf", 0.5512, 0.1214, 0.7311], ["O", 0.1183, 0.62, 0.5001], ["O", 0.1579, 0.6375, 0.9942], ["O", 0.4801, 0.5166, 0.5871], ["O", 0.1783, 0.3493, 0.5864], ["O", 0.6527, 0.4439, 0.7037], ["O", 0.2084, 0.9831, 0.5756], ["Hf", 0.9009, 0.844, 0.9211], ["O", 0.9569, 0.1374, 0.6841], ["Hf", 0.3748, 0.6518, 0.624], ["Zr", 0.0915, 0.6712, 0.7789], ["Zr", 0.2543, 0.4725, 0.704], ["O", 0.587, 0.3897, 0.9211], ["Hf", 0.4294, 0.4396, 0.8985], ["O", 0.3458, 0.4557, 0.6458], ["O", 0.2424, 0.1471, 0.6564], ["O", 0.0527, 0.562, 0.9049], ["Zr", 0.5262, 0.4432, 0.6607], ["O", 0.2014, 0.8932, 0.7219], ["O", 0.9169, 0.5879, 0.7642], ["O", 0.576, 0.5806, 0.4987], ["O", 0.8268, 0.9128, 0.508], ["O", 0.4541, 0.2199, 0.6838], ["O", 0.0751, 0.142, 0.6005], ["O", 0.5502, 0.2842, 0.7622], ["O", 0.4506, 0.9478, 0.5175], ["O", 0.9008, 0.3564, 0.7353], ["O", 0.3898, 0.2668, 0.8895], ["O", 0.9547, 0.2374, 0.9426], ["O", 0.5242, 0.6151, 0.6614], ["O", 0.723, 0.1593, 0.7291], ["Hf", 0.9342, 0.4285, 0.7964], ["Hf", 0.8422, 0.7052, 0.7252], ["O", 0.018, 0.7535, 0.7234], ["O", 0.4685, 0.6045, 0.8825], ["O", 0.9722, 0.7121, 0.9566], ["O", 0.0933, 0.8393, 0.9107], ["O", 0.5821, 0.9903, 0.7682], ["O", 0.3769, 0.0669, 0.743], ["O", 0.4081, 0.3527, 0.9722], ["O", 0.3261, 0.4543, 0.838], ["O", 0.4332, 0.4862, 0.7206], ["O", 0.5392, 0.4022, 0.8395], ["Hf", 0.9834, 0.2653, 0.8821], ["O", 0.3899, 0.257, 0.5877], ["O", 0.5441, 0.8282, 0.9321], ["O", 0.8907, 0.7458, 0.8676], ["Zr", 0.0229, 0.2481, 0.5506], ["Hf", 0.8554, 0.5997, 0.6155], ["O", 0.346, 0.7165, 0.6871], ["Hf", 0.5369, 0.1996, 0.9188], ["O", 0.279, 0.5086, 0.9257], ["O", 0.8632, 0.0084, 0.6089], ["O", 0.0765, 0.5269, 0.817], ["Zr", 0.7921, 0.0514, 0.5507], ["Hf", 0.7839, 0.0808, 0.6675], ["O", 0.1665, 0.1415, 0.9689], ["Hf", 0.1977, 0.864, 0.8573], ["O", 0.7907, 0.2669, 0.6615], ["Hf", 0.488, 0.6616, 0.7256], ["Hf", 0.2495, 0.1462, 0.5919], ["O", 0.257, 0.7631, 0.7982], ["O", 0.3705, 0.4089, 0.5069], ["O", 0.0009, 0.3899, 0.5167], ["Zr", 0.874, 0.5847, 0.91], ["O", 0.975, 0.0585, 0.5329], ["Hf", 0.7563, 0.3081, 0.5967], ["Zr", 0.1455, 0.6844, 0.9325], ["O", 0.4644, 0.5864, 0.7868], ["O", 0.8236, 0.7025, 0.662], ["O", 0.9717, 0.9948, 0.7789], ["O", 0.1264, 0.3649, 0.6793], ["O", 0.2645, 0.785, 0.5277], ["Hf", 0.957, 0.3113, 0.6755], ["O", 0.7884, 0.9813, 0.9376], ["Zr", 0.1694, 0.7647, 0.6779], ["Hf", 0.6971, 0.3924, 0.8627], ["O", 0.566, 0.6252, 0.962], ["O", 0.1099, 0.1384, 0.8677], ["O", 0.8532, 0.951, 0.6993], ["Zr", 0.0678, 0.1194, 0.8048], ["O", 0.2963, 0.3394, 0.749], ["O", 0.8362, 0.2189, 0.5442], ["O", 0.0679, 0.9059, 0.655], ["Hf", 0.0391, 0.9705, 0.5938], ["O", 0.208, 0.9905, 0.8095], ["O", 0.1616, 0.5894, 0.6628], ["Zr", 0.3632, 0.8952, 0.5658], ["O", 0.2469, 0.565, 0.5821], ["Hf", 0.9014, 0.8727, 0.8218], ["O", 0.8065, 0.8124, 0.773], ["Hf", 0.1382, 0.7019, 0.5594], ["O", 0.7592, 0.3911, 0.7994], ["Zr", 0.0964, 0.4751, 0.62], ["O", 0.1313, 0.1266, 0.7425], ["O", 0.4074, 0.0433, 0.6013], ["O", 0.3812, 0.8633, 0.8559], ["O", 0.7329, 0.9386, 0.8333], ["Zr", 0.2459, 0.167, 0.9107], ["O", 0.7169, 0.5595, 0.8773], ["O", 0.0329, 0.2929, 0.8084], ["Hf", 0.3132, 0.9141, 0.7671], ["O", 0.2604, 0.9973, 0.8969], ["Hf", 0.1777, 0.4822, 0.8691], ["O", 0.5776, 0.7581, 0.8402], ["O", 0.8153, 0.4838, 0.9522], ["O", 0.6545, 0.0949, 0.507], ["O", 0.027, 0.8253, 0.5621], ["Hf", 0.6175, 0.6929, 0.902], ["O", 0.6022, 0.1765, 0.9783], ["O", 0.2297, 0.7666, 0.6156], ["O", 0.3981, 0.1007, 0.9426], ["O", 0.1478, 0.3324, 0.8935], ["O", 0.4526, 0.768, 0.592], ["O", 0.358, 0.8643, 0.9672], ["O", 0.456, 0.8027, 0.7669], ["Hf", 0.4373, 0.413, 0.785], ["O", 0.6062, 0.0579, 0.6721], ["O", 0.6825, 0.3754, 0.5382], ["O", 0.9232, 0.9658, 0.8748], ["O", 0.8844, 0.161, 0.8479], ["O", 0.57, 0.0456, 0.8929], ["Zr", 0.5173, 0.1583, 0.6257], ["O", 0.8931, 0.416, 0.8649], ["O", 0.7611, 0.6552, 0.5553], ["O", 0.7685, 0.7302, 0.931], ["Hf", 0.3387, 0.4134, 0.5724], ["O", 0.6901, 0.2254, 0.8835], ["O", 0.942, 0.4908, 0.6556], ["Hf", 0.4059, 0.6995, 0.8326], ["Zr", 0.2781, 0.187, 0.714], ["O", 0.1876, 0.1978, 0.5277], ["Zr", 0.7618, 0.0599, 0.877], ["O", 0.2081, 0.5943, 0.7441], ["O", 0.6883, 0.1363, 0.5994], ["Hf", 0.6342, 0.8427, 0.7869], ["O", 0.0595, 0.8048, 0.8187], ["O", 0.6501, 0.7123, 0.7365], ["O", 0.9465, 0.3289, 0.6051], ["Zr", 0.7226, 0.3273, 0.739], ["Hf", 0.4304, 0.9469, 0.9118], ["O", 0.0106, 0.5968, 0.5859], ["Zr", 0.6332, 0.5333, 0.5546], ["O", 0.5894, 0.32, 0.6213]]}, "definitions": "The barrier for holes is the channel's valence edge less the insulator's, and that for electrons is the insulator's conduction edge less the channel's. By our own rule, the glass's valence edge passes over one filled level for every 20 anions, which in oxides usually puts it 0.2 to 0.7 eV under the highest, and with nitrogen can put it further. Its conduction edge passes over up to as many empty levels that are spread over fewer than ten atoms.", "run_times": ["r²SCAN and HSE06 on the channel's crystal in our DFT code (8 atoms): 279 s on 16 vCPUs (AMD EPYC).", "melt, quench and vibrations of the glass with PET-MAD, 6 runs (99 atoms): 1,323 to 3,395 s each on 4 vCPUs (AMD EPYC, Intel Xeon).", "r²SCAN relaxation of the glass in our DFT code, 6 runs (99 atoms): 97 to 280 s each on 16 vCPUs (AMD EPYC, Intel Xeon).", "levels of the glass in our DFT code, once with HSE06 and twice with dielectric-dependent PBE0, 6 runs (99 atoms): 339 to 911 s each on 16 vCPUs (AMD EPYC, Intel Xeon).", "melt and quench of the insulator on the channel with PET-MAD, 4 runs (235 atoms): 1,181 to 1,835 s each on 16 vCPUs (AMD EPYC).", "r²SCAN dynamics of the stack in our DFT code, 156 runs (235 atoms): 1,021 to 9,040 s each on 16 vCPUs (AMD EPYC, Intel Xeon).", "r²SCAN relaxation of the stack in our DFT code, 8 runs (235 atoms): 294 to 699 s each on 16 vCPUs (AMD EPYC, Intel Xeon)."]}